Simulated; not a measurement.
{"formula": "ZnIn2Te3Se", "space_group": "P1", "property": "point defect", "of": {"defect": "F on Te's site", "site": ["Te", "1a", 0.6425, 0.1416, 0.2621]}, "method": {"name": "HSE06 supercell at one k-point, with the atoms held where r²SCAN+rVV10 left them after a search in PBEsol, and corrected for its size", "program": "VASP 6.6.1, with our DFT code for the band gap and the permittivities, and pydefect 0.10.1 for the correction"}, "notes": ["Charges from +1 to −3 were calculated, in a supercell of 49 atoms whose images lie 11.3 Å apart. There, at one mean-value k-point, away from Γ, VASP relaxed 21 defect structures with PBEsol, and then, with r²SCAN+rVV10, the best at each charge that the defect held. A relaxation stops, often at its first step in the second functional, once it is predicted to gain under 4 meV more in the first or 8 meV in the second, and that gain is counted. One that runs out of steps may have up to 50 meV left. The size correction (after Kumagai and Oba) uses a static permittivity of 11.1 to 11.8 by axis. Of three sites it is on the one that is lowest at a charge of +1, by 0.04 and 0.06 eV in PBEsol. Its other charges were started only there, and on another site its levels may differ.", "Only the nearest neighbours are listed, so longer bonds may be left out.", "The remaining notes are on the crystal's structure and ground state.", "The gap in r²SCAN+rVV10 is typically 20 to 30% too narrow, by our tests.", "With spin–orbit coupling a gap in r²SCAN+rVV10 is usually too narrow, so it needn't be nearer the real one than the gap without."], "values": {"host_band_gap_eV": 1.64, "stable_charges": [1, -1], "transition_levels": [{"charges": "+1/-1", "above_valence_band_eV": 1.02, "below_conduction_band_eV": 0.63}]}, "structure": {"cell": {"a": 6.047, "b": 6.06, "c": 7.409, "alpha": 65.96, "beta": 65.98, "gamma": 89.43}, "sites": [["Zn", "1a", 0, 0, 0], ["In", "1a", 0.2355, 0.7572, 0.4841], ["In", "1a", 0.4818, 0.5195, 0.9975], ["Te", "1a", 0.393, 0.3567, 0.7263], ["Te", "1a", 0.6425, 0.1416, 0.2621], ["Te", "1a", 0.8585, 0.9348, 0.7283], ["Se", "1a", 0.0877, 0.6283, 0.247]], "relaxed_in": "r²SCAN+rVV10", "starting_structure": "a calculated one from the Open Quantum Materials Database"}, "ground_state": {"method": "r²SCAN+rVV10", "program": "our DFT code", "energy_above_hull_meV_per_atom": 9, "magnetic_order": "none"}, "notes_on_the_results": {"notes": ["VASP then ran HSE06 on five of the defect's structures and on the perfect cell, with the atoms held. Those are the states that were stable in r²SCAN or might become so, and the hybrid hasn't tested any other charge. The valence-band top is the perfect cell's highest level, moved by r²SCAN's step from its k-point to the true top, and the gap of 1.6 eV is HSE06's by our DFT code. These values leave out spin–orbit coupling, which narrows the ground state's gap by 0.21 eV.", "As the Fermi level rises through the gap, the defect's charge goes from +1 to −1. (+1/−1) lies 1.02 eV above the valence-band top and 0.63 eV below the conduction-band bottom. It takes more than one electron at once (negative U), and there the charge 0 lies 0.53 eV higher.", "Counting from the valence-band top, the study from r²SCAN+rVV10's energies, in the same gap, has (+1/−1) at 0.85 eV.", "At a charge of +1, it has 2 In at 2.19 Å, where Te had 1 Zn at 2.66 Å and 2 In at 2.81 Å (of which 1 Zn is now 4.06 Å away), and lies 1.3 Å off the site. At a charge of −1, it has 1 Zn at 1.96 Å and 1 In at 2.24 Å, where Te had 1 Zn at 2.66 Å and 2 In at 2.81 Å (of which 1 In is now 3.13 Å away), and lies 1.2 Å off the site, and 2 In atoms have moved 0.7 Å towards the defect's site."], "on_the_method": {"known_error": "Twenty donors' levels were 0.13 eV from measured ones on average, but the eight deeper than 0.1 eV were 0.3 off and the worst 1.2."}}, "run_times": {"this_property": ["Our DFT code, r²SCAN single point, 2 runs (7 atoms): 15 s (48 k-points) and 35 s (180 k-points) on 4 vCPUs (AMD EPYC).", "Our DFT code, r²SCAN single point with band energies (7 atoms, 48 k-points, bands at 196 k-points): 14 s on 16 vCPUs (AMD EPYC).", "Our DFT code, r²SCAN single point with band energies (7 atoms, 48 k-points, bands at 22 k-points): 16 s on 4 vCPUs (AMD EPYC).", "Our DFT code, HSE06 single point with band energies (7 atoms, 100 k-points, bands at 3 k-points): 2.4 min on 32 vCPUs (Intel Xeon).", "Our DFT code, r²SCAN single point with band energies (7 atoms, 100 k-points, bands at 4 k-points): 20 s on 4 vCPUs (Intel Xeon).", "Our DFT code, r²SCAN DFPT Γ-point phonons, permittivity and Born charges with their ground state (7 atoms, 120 k-points, 448-point k-mesh for the density and further k-points of its own for the field's response): 4.7 min on 16 vCPUs (Intel Xeon).", "pydefect, finite-size charge corrections, 28 runs: 2 to 3 s each on 4 vCPUs (Intel Xeon), summing to 59 s.", "Its runs, timed or not, include those on the perfect crystal, and the semilocal search for the defect's structures."]}}